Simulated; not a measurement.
{"conductor": "OsAl (CsCl type)", "space_group": "Pm-3m (221)", "shape": "a free-standing (110) film", "atoms_in_the_bare_cut's_repeat": "Al4Os4", "nominal_thickness_nm_at_r²SCAN's_lattice": 0.85, "series": ["The (110) films of OsAl (CsCl type)"], "about": "The ballistic conductance counts the channels that are open along the current, with the atoms at rest. It's the most that this perfect periodic structure could pass, with ideal contacts, and isn't a resistivity: a real line conducts far less once it's longer than a mean free path, and roughness can scatter its surface's states most.", "method": "Plane-wave PAW DFT in VASP, in r²SCAN, PBEsol, RPBE and PBEsol+SOC, at 450 eV, with the datasets Al and Os, about 15 Å of vacuum and no dipole correction. The structure is r²SCAN's, and in PBEsol and RPBE it's scaled evenly to that method's own bulk volume, without being relaxed again. PBEsol+SOC adds spin–orbit coupling to PBEsol's converged potential, without further self-consistency. The self-consistent run, which gives the work function, has a Gaussian smearing of 0.06 eV, and k-points that span 60 Å or more. In its fixed potential we took the bands and their slopes at 1341 k-points in r²SCAN, on a mesh that is 3 times as fine near the Fermi level. Our own script then continued each level linearly across its cell of that mesh, found the chemical potential at 300 K, and averaged the number of open channels over the electrons' energies. The bulk's values are calculated likewise, along the same direction. The nominal thickness is that of a layer that holds the conductor's atoms at the bulk's mean volume for an atom. The excess energy is at 0 K, over as much of the bulk crystal as its atoms make. 1 fΩ m² is 10⁻¹⁵ Ω m², and one quantum is 77.5 µS.", "structure_found_by": "It's a flat cut through the crystal. It keeps r²SCAN's bulk lattice along its plane, in the shortest repeat. PBEsol relaxed all its atoms, both as cut and from a shaken start with no symmetry. The shaken one ended no lower, to within 5 meV, so r²SCAN then relaxed the other. Longer repeats and other packings weren't searched, so it needn't be the lowest form, and a real film might reconstruct or break up. r²SCAN's relaxation has 0.1 eV of smearing, and k-points that span 40 Å or more. With those it also tried a start with parallel moments and one with mixed signs. No moment of 0.1 μB stayed that lowers the cell by 3 meV, so the final runs start with no spin.", "tests": "Our sums gave free electrons' exact conductance within 1% in one, two and three dimensions, but they can miscount at a node or a small gap, usually upwards, unless the mesh there is very fine. Several metals' bulk conductances are within about 1% of those that a second code, our DFT code, gave by another method, and CoSi's and CuAl2's within 3%. A finer mesh moved most tested bulks' by at most about 1%. In seven films, of Cu, Ru, Mo, NiAl, MoP, CoSi and NbAs, a cutoff of 600 eV, 5 Å more vacuum, denser k-points or a finer mesh for the bands moved r²SCAN's conductance by at most 1.1%, its excess energy by 0.4% and its work function by 0.03 eV (0.7%). ", "lab_check": "The conductance hasn't been checked against measurements. The work functions missed our check, on 24 clean faces of ten elements, in films of 1.5 nm or more, against Derry, Kern and Worth's recommended values (as arXiv:1902.07811 quotes them). On average r²SCAN's were 0.28 eV (5.9%) off, PBEsol's 0.20 eV (4.2%) and RPBE's 0.41 eV (8.7%), mostly too low, where our mark was 5%. Their changes between faces were 38 to 43% off, against a mark of 35%, though about 89% had the right sign.", "results": {"r²SCAN": {"ballistic_conductance_along": {"[001]": {"in_quanta_of_2e2_over_h_per_nm_of_width": 11.6, "per_area_of_the_cross_section_per_fOhm_m2": 1.06, "the_bulk's_per_fOhm_m2": 1.26, "over_the_bulk's": 0.84, "quanta_with_the_chemical_potential_shifted_by_eV": {"-0.2": 12.1, "-0.1": 11.8, "+0.1": 12.6, "+0.2": 12.8}, "conductivity_over_the_bulk's_if_all_states_had_one_lifetime": 0.653}, "[1-10]": {"in_quanta_of_2e2_over_h_per_nm_of_width": 10.9, "per_area_of_the_cross_section_per_fOhm_m2": 0.996, "the_bulk's_per_fOhm_m2": 1.36, "over_the_bulk's": 0.733, "quanta_with_the_chemical_potential_shifted_by_eV": {"-0.2": 11.0, "-0.1": 11.1, "+0.1": 10.6, "+0.2": 9.89}, "conductivity_over_the_bulk's_if_all_states_had_one_lifetime": 0.556}}, "density_of_states_at_the_chemical_potential_per_eV_and_atom_of_the_conductor": 0.762, "the_bulk's_density_of_states": 0.623, "work_function_eV": 4.88, "excess_energy_eV_per_atom": 0.517, "excess_energy_per_nominal_surface_J_m2": 2.61}, "PBEsol": {"lengths_scaled_by": 0.9991, "ballistic_conductance_along": {"[001]": {"in_quanta_of_2e2_over_h_per_nm_of_width": 11.8, "per_area_of_the_cross_section_per_fOhm_m2": 1.08, "the_bulk's_per_fOhm_m2": 1.27, "over_the_bulk's": 0.855, "quanta_with_the_chemical_potential_shifted_by_eV": {"-0.2": 12.3, "-0.1": 11.8, "+0.1": 13.3, "+0.2": 13.0}, "conductivity_over_the_bulk's_if_all_states_had_one_lifetime": 0.657}, "[1-10]": {"in_quanta_of_2e2_over_h_per_nm_of_width": 10.8, "per_area_of_the_cross_section_per_fOhm_m2": 0.99, "the_bulk's_per_fOhm_m2": 1.37, "over_the_bulk's": 0.722, "quanta_with_the_chemical_potential_shifted_by_eV": {"-0.2": 11.0, "-0.1": 11.1, "+0.1": 10.8, "+0.2": 9.74}, "conductivity_over_the_bulk's_if_all_states_had_one_lifetime": 0.533}}, "density_of_states_at_the_chemical_potential_per_eV_and_atom_of_the_conductor": 0.823, "the_bulk's_density_of_states": 0.643, "work_function_eV": 4.95, "excess_energy_eV_per_atom": 0.528, "excess_energy_per_nominal_surface_J_m2": 2.67}, "RPBE": {"lengths_scaled_by": 1.0117, "ballistic_conductance_along": {"[001]": {"in_quanta_of_2e2_over_h_per_nm_of_width": 11.6, "per_area_of_the_cross_section_per_fOhm_m2": 1.04, "the_bulk's_per_fOhm_m2": 1.23, "over_the_bulk's": 0.848, "quanta_with_the_chemical_potential_shifted_by_eV": {"-0.2": 12.1, "-0.1": 11.8, "+0.1": 12.8, "+0.2": 12.4}, "conductivity_over_the_bulk's_if_all_states_had_one_lifetime": 0.652}, "[1-10]": {"in_quanta_of_2e2_over_h_per_nm_of_width": 10.7, "per_area_of_the_cross_section_per_fOhm_m2": 0.963, "the_bulk's_per_fOhm_m2": 1.33, "over_the_bulk's": 0.722, "quanta_with_the_chemical_potential_shifted_by_eV": {"-0.2": 10.7, "-0.1": 10.9, "+0.1": 10.5, "+0.2": 9.52}, "conductivity_over_the_bulk's_if_all_states_had_one_lifetime": 0.537}}, "density_of_states_at_the_chemical_potential_per_eV_and_atom_of_the_conductor": 0.853, "the_bulk's_density_of_states": 0.683, "work_function_eV": 4.72, "excess_energy_eV_per_atom": 0.448, "excess_energy_per_nominal_surface_J_m2": 2.21}, "PBEsol+SOC": {"lengths_scaled_by": 0.9991, "ballistic_conductance_along": {"[001]": {"in_quanta_of_2e2_over_h_per_nm_of_width": 11.0, "per_area_of_the_cross_section_per_fOhm_m2": 1.01, "the_bulk's_per_fOhm_m2": 1.21, "over_the_bulk's": 0.829, "quanta_with_the_chemical_potential_shifted_by_eV": {"-0.2": 11.1, "-0.1": 10.7, "+0.1": 11.2, "+0.2": 10.5}, "conductivity_over_the_bulk's_if_all_states_had_one_lifetime": 0.614}, "[1-10]": {"in_quanta_of_2e2_over_h_per_nm_of_width": 9.18, "per_area_of_the_cross_section_per_fOhm_m2": 0.84, "the_bulk's_per_fOhm_m2": 1.25, "over_the_bulk's": 0.672, "quanta_with_the_chemical_potential_shifted_by_eV": {"-0.2": 8.76, "-0.1": 9.14, "+0.1": 9.1, "+0.2": 8.66}, "conductivity_over_the_bulk's_if_all_states_had_one_lifetime": 0.471}}, "density_of_states_at_the_chemical_potential_per_eV_and_atom_of_the_conductor": 0.799, "the_bulk's_density_of_states": 0.63}}, "agreement_on_the_conductance_per_area": {"[001]": {"range_across_methods_as_percent_of_their_mean": 7, "it_is": "below the bulk's in every method"}, "[1-10]": {"range_across_methods_as_percent_of_their_mean": 16, "it_is": "below the bulk's in every method"}}, "inside_the_film": {"about": "In r²SCAN. The shares of the conductance along [001] weigh each state by its projections on the atoms' spheres, which favour d orbitals.", "layers": 4, "spacings_of_the_top_layers_in_the_bulk_and_here_A": [[2.12, 2.121], [2.12, 2.092], [2.12, 2.121]], "percent_of_the_conductance_by_layer_from_the_top": [["AlOs", 25.5], ["AlOs", 24.5], ["AlOs", 24.5], ["AlOs", 25.5]]}, "structure_in_r²SCAN": {"repeat_A": [[2.9976, 0.0, 0.0], [0.0, 4.2392, 0.0]], "currents'_directions": {"[001]": [1.0, 0.0, 0.0], "[1-10]": [0.0, 1.0, 0.0]}, "atoms_A": [["Os", 1.499, 0.0, 7.556], ["Al", 0.0, 2.12, 7.511], ["Os", 1.499, 2.12, 9.674], ["Al", 0.0, 0.0, 9.634], ["Os", 1.499, 0.0, 11.726], ["Al", 0.0, 2.12, 11.766], ["Os", 1.499, 2.12, 13.844], ["Al", 0.0, 0.0, 13.889]]}, "run_times": ["r²SCAN relaxation of a bulk crystal, in VASP (2 atoms): 13 s on 16 vCPUs (AMD EPYC).", "r²SCAN bands of a bulk crystal, in VASP (2 atoms): 427 s on 16 vCPUs (AMD EPYC).", "PBEsol relaxation of a bulk crystal, in VASP, 2 runs (2 atoms): 7 to 10 s each on 16 vCPUs (AMD EPYC, Intel Xeon).", "PBEsol bands of a bulk crystal, in VASP (2 atoms): 176 s on 16 vCPUs (AMD EPYC).", "RPBE relaxation of a bulk crystal, in VASP, 2 runs (2 atoms): 8 to 12 s each on 16 vCPUs (AMD EPYC).", "RPBE bands of a bulk crystal, in VASP (2 atoms): 134 s on 16 vCPUs (Intel Xeon).", "PBEsol bands with spin–orbit coupling of a bulk crystal, in VASP (2 atoms): 697 s on 16 vCPUs (AMD EPYC).", "PBEsol relaxation of a film, in VASP, 2 runs (8 atoms): 99 to 236 s each on 16 vCPUs (AMD EPYC).", "r²SCAN relaxation of a film, in VASP (8 atoms): 217 s on 16 vCPUs (AMD EPYC).", "r²SCAN single point of a film, in VASP, 2 runs (8 atoms): 495 to 544 s each on 16 vCPUs (Intel Xeon).", "r²SCAN bands of a film, in VASP (8 atoms): 4,442 s on 16 vCPUs (AMD EPYC).", "r²SCAN single point of a bulk crystal, in VASP (2 atoms): 202 s on 16 vCPUs (AMD EPYC).", "PBEsol bands of a film, in VASP (8 atoms): 1,383 s on 16 vCPUs (AMD EPYC).", "PBEsol single point of a bulk crystal, in VASP (2 atoms): 40 s on 16 vCPUs (Intel Xeon).", "RPBE bands of a film, in VASP (8 atoms): 1,135 s on 16 vCPUs (Intel Xeon).", "RPBE single point of a bulk crystal, in VASP (2 atoms): 67 s on 16 vCPUs (Intel Xeon).", "PBEsol bands with spin–orbit coupling of a film, in VASP (8 atoms): 3,700 s on 16 vCPUs (AMD EPYC)."]}